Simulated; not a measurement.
{"formula": "BiBO3", "space_group": "P2_1/c", "property": "point defect", "of": {"defect": "O vacancy", "site": ["O", "4e", 0.2614, 0.0223, 0.363]}, "method": {"name": "DD-RSH-CAM supercell at one k-point, with the atoms held where r²SCAN left them after a search in PBEsol, and corrected for its size", "program": "VASP 6.6.1, with our DFT code for the band gap and the permittivities, and pydefect 0.10.1 for the correction", "known_error": "Seven anion vacancies' levels were 0.2 eV from measured ones on average."}, "notes": ["VASP then ran DD-RSH-CAM on seven of the defect's structures and on the perfect cell, with the atoms held. Those are the states that were stable in r²SCAN or might become so, and the hybrid hasn't tested any other charge. The valence-band top is the perfect cell's highest level, moved by r²SCAN's step from its k-point to the true top, and the gap of 5.4 eV is DD-RSH-CAM's by our DFT code. These values leave out spin–orbit coupling, which narrows the ground state's gap by 0.46 eV. DD-RSH-CAM's share of exact exchange falls from 100% at short range to 24% at long range, which is the inverse of the crystal's electronic permittivity, and is half way between at 0.4 Å.", "A charge more negative than −2 would be unusual for this defect, and isn't counted.", "Only the nearest neighbours are listed, so longer bonds may be left out.", "In our tests on nine oxides of Zn, Cd or main-group metals, DD-RSH-CAM's gap was always wider than the measured one, by 0.7 eV on average. So this gap may be too wide, and levels may lie nearer one edge or both than is given.", "The remaining notes are on the crystal's structure and ground state.", "With spin–orbit coupling a gap in r²SCAN is usually too narrow, so it needn't be nearer the real one than the gap without."], "caution": "Some of these results are doubtful; see the notes after them.", "values": {"host_band_gap_eV": 5.38, "stable_charges": [2, 0, -2], "further_charges_may_be_stable": true, "transition_levels": [{"charges": "+2/0", "above_valence_band_eV": 3.5, "below_conduction_band_eV": 1.88}, {"charges": "0/-2", "above_valence_band_eV": 4.14, "below_conduction_band_eV": 1.25}]}, "structure": {"cell": {"a": 6.616, "b": 5.052, "c": 8.321, "beta": 109.25}, "sites": [["Bi", "4e", 0.2414, 0.2395, 0.1237], ["B", "4e", 0.2895, 0.7472, 0.8878], ["O", "4e", 0.1651, 0.6229, 0.4663], ["O", "4e", 0.2614, 0.0223, 0.363], ["O", "4e", 0.4296, 0.615, 0.3281]], "relaxed_in": "r²SCAN", "starting_structure": "a measured one from the Crystallography Open Database"}, "ground_state": {"method": "r²SCAN", "program": "our DFT code", "energy_above_hull_meV_per_atom": 0, "magnetic_order": "none"}, "notes_on_the_results": {"notes": ["Charges from +2 to −4 were calculated, in a supercell of 80 atoms whose images lie 10.1 Å apart. There, at one mean-value k-point, away from Γ, VASP relaxed 17 defect structures with PBEsol, and then, with r²SCAN, the best at each charge that the defect held. A relaxation stops, often at its first step in the second functional, once it is predicted to gain under 4 meV more in the first or 8 meV in the second, and that gain is counted. One that runs out of steps may have up to 50 meV left. The size correction (after Kumagai and Oba) uses a static permittivity of 12 to 24 by axis. Of three sites it is on the one that is lowest at a charge of +2, by 1.10 and 1.19 eV in PBEsol. Its other charges were started only there, and on another site its levels may differ.", "The study in r²SCAN has these doubts. At a charge of −4, but for the move of the conduction-band bottom to HSE06's, electrons are bound hardly more deeply than in the perfect crystal, if at all, and may lie on the host. So that charge isn't counted. Whether a charge more negative than −2 is stable isn't known, since that turns on an energy that this method can't give. The hybrid ran only on its structures, so a level beside a charge of −4 isn't settled here either.", "As the Fermi level rises through the gap, the defect's charge seems to go from +2 to 0, then −2, then −3, then −4. (+2/0) lies 3.50 eV above the valence-band top and 1.88 eV below the conduction-band bottom. It takes more than one electron at once (negative U), and there the charge +1 lies 0.10 eV higher. (0/−2) lies 4.14 eV above the valence-band top and 1.25 eV below the conduction-band bottom. It takes more than one electron at once, but there the charge −1 lies 0.05 eV higher, so near that a negative U isn't shown. (−2/−3) isn't settled, and came out 4.19 eV above the valence-band top and 1.20 eV below the conduction-band bottom. (−3/−4) isn't settled, and came out 4.27 eV above the valence-band top and 1.12 eV below the conduction-band bottom.", "Counting from the valence-band top, the study from r²SCAN's energies, in HSE06's gap of 4.4 eV, has (+2/0) at 2.73 eV; (0/−2) at 3.24 eV; (−2/−4) at 3.53 eV. That puts (+2/0) 1.70 eV, (0/−2) 1.19 eV and (−2/−4) 0.90 eV below HSE06's conduction-band bottom. Not all of that study's levels are settled.", "At a charge of +2, one B atom nearby moves 1.2 Å away from the site, and then has 3 O at 1.34 to 1.45 Å. At a charge of 0, one B atom nearby moves 1.3 Å away from the site, and then has 3 O at 1.34 to 1.45 Å. At a charge of −2, one O atom nearby moves 1.3 Å away from the site, and then has 1 B at 1.35 Å. At a charge of −3, with one unpaired electron and 65% of the atoms' spin on one Bi, one O atom nearby moves 1.4 Å away from the site, and then has 1 B at 1.35 Å. At a charge of −4, one O atom nearby moves 1.6 Å away from the site, and then has 1 B at 1.35 Å.", "At a charge of +2, DD-RSH-CAM leaves a force of 0.9 eV/Å, net of any in the perfect cell, on an atom, so that state might gain up to some tenths of an eV by relaxing.", "At a charge of −3 or −4 the defect has more electrons than its kind usually holds. The extra electrons may be trapped on the host's atoms beside it, and no run shows whether they would be lower if trapped far away.", "The remaining notes are on the crystal's structure and ground state.", "Without spin–orbit coupling, a wide gap in r²SCAN of an oxide of Bi is typically within about 10% of the measured edge of absorption."]}, "run_times": {"this_property": ["Our DFT code, r²SCAN DFPT permittivity and Born charges with their ground state (20 atoms, 36 k-points, further k-points of its own for the field's response): 17 s on 16 vCPUs (AMD EPYC).", "Our DFT code, RPA@r²SCAN dielectric matrix at one q-point with its ground state (20 atoms, 2 k-points, 1,095 empty bands, 150 eV screening cutoff): 17 s on 16 vCPUs (AMD EPYC).", "Our DFT code, DD-RSH-CAM single point (20 atoms, 24 k-points): 59 s on 16 vCPUs (AMD EPYC).", "Our DFT code, DD-RSH-CAM's screened stand-in single point with band energies (20 atoms, 24 k-points, bands at 3 k-points): 43 s on 16 vCPUs (AMD EPYC).", "Our DFT code, r²SCAN single point, 2 runs (20 atoms): 7 s (36 k-points) and 19 s (150 k-points) on 4 vCPUs.", "Our DFT code, HSE06 single point with band energies (20 atoms, 24 k-points, bands at 3 k-points): 1.8 min on 16 vCPUs (Intel Xeon).", "Our DFT code, r²SCAN single point with band energies (20 atoms, 72 k-points, bands at 4 k-points): 21 s on 4 vCPUs (AMD EPYC).", "Our DFT code, r²SCAN DFPT Γ-point phonons, permittivity and Born charges with their ground state (20 atoms, 36 k-points, further k-points of its own for the field's response): 41 s on 16 vCPUs (AMD EPYC).", "pydefect, finite-size charge corrections, 26 runs: 2 to 3 s each on 4 vCPUs, summing to 57 s.", "Its runs, timed or not, include those on the perfect crystal, and the semilocal search for the defect's structures."]}}